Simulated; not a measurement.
{"formula": "TlMnScTe3", "space_group": "Cmcm", "property": "effective masses", "method": {"name": "r²SCAN+rVV10 without spin–orbit coupling or phonons, as the bare bands' conductivity masses, averaged over each edge's carriers at 300 K", "program": "The DFT code and BoltzTraP2 26.3.1", "known_error": "We have no test on magnets, whose masses depend strongly on the functional."}, "notes": ["A carrier's mass is the harmonic mean over directions.", "The distance to the next band is the least at one k-point, among the states within 0.1 eV of the edge.", "The masses are averaged over magnetic domains.", "Spin–orbit coupling on its heavy atoms can change the masses markedly.", "The moments are held in their order, which a real crystal may have lost at 300 K. Another order, even of nearly the same energy, can halve or double a heavy mass.", "The remaining notes are on the crystal's structure and ground state.", "Without a U, the gap in r²SCAN+rVV10 of a compound with moments on an open d shell can be several times too narrow.", "With spin–orbit coupling a gap in r²SCAN+rVV10 is usually too narrow, so it needn't be nearer the real one than the gap without.", "r²SCAN+rVV10 can choose the wrong magnetic order, or give one to a crystal that really has none."], "caution": "The crystal's structure or ground state is in some doubt; see the notes after the results.", "structure": {"cell": {"a": 4.22, "b": 15.114, "c": 11.176}, "sites": [["Tl", "4c", 0, 0.2455, 0.25], ["Mn", "4c", 0, 0.5408, 0.25], ["Sc", "4a", 0, 0, 0], ["Te", "4c", 0, 0.9296, 0.25], ["Te", "8f", 0, 0.3673, 0.5469]], "relaxed_in": "r²SCAN+rVV10", "starting_structure": "a calculated one from the Alexandria database"}, "values": {"electron_mass_mₑ": 2.0, "electron_masses_by_direction_mₑ": {"along c": 1.3, "along a": 2.6, "along b": 2.8}, "electron_density_of_states_mass_mₑ": 4.9, "effective_density_of_conduction_states_at_300_K_per_cm3": 2.7e+20, "distance_to_the_next_conduction_band_of_its_spin_eV": 0.0, "hole_mass_mₑ": 0.64, "hole_masses_by_direction_mₑ": {"along b": 0.44, "along a": 0.55, "along c": 1.7}, "hole_density_of_states_mass_mₑ": 1.6, "effective_density_of_valence_states_at_300_K_per_cm3": 5.2e+19, "distance_to_the_next_valence_band_of_its_spin_eV": 0.05}, "ground_state": {"method": "r²SCAN+rVV10", "program": "dft", "energy_above_hull_meV_per_atom": 9, "magnetic_order": "antiferromagnetic"}, "notes_on_the_results": {"notes": ["The magnetic cell is twice as large as the crystal's primitive cell. That folds the bands, so the next band can be the same one, brought from another wavevector.", "The remaining notes are on the crystal's structure and ground state.", "The ground state's band edges weren't searched for again with spin–orbit coupling, so its gap with that may be too wide."]}, "run_times": {"this_property": ["r²SCAN+rVV10 single point with band energies, 7 runs (24 atoms, 60 k-points, spin-polarised): from 49 s (bands at 2 k-points) to 5.4 min (bands at 222 k-points) on 16 vCPUs, summing to 24 min.", "BoltzTraP2, band interpolation and Boltzmann transport (24 atoms, 26 bands, 653 irreducible k-points): 31 s on 4 vCPUs (AMD EPYC).", "Together these used 6.3 vCPU-hours."]}}